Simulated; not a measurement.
{"material": "amorphous SiO₂/largely crystalline HfO₂ with an oxide layer of 50% Sc and 50% Tc", "family": "dipole layers between amorphous silica and largely crystalline hafnia", "design": {"dopant": "Sc", "codopant": "Tc", "share": 50}, "added_cations_1e14_per_cm2": {"Sc": 3.63, "Tc": 3.63}, "method": "Learned potentials made this structure. NEP89 quenched the two films, and PET-MAD relaxed them, and then, with every mass set to 25 u, melted the middle of the stack at 5000 K, held it at 3200 K for 4.5 ps, cooled it to 1400 K in 9 ps and then to 100 K, and relaxed it. r²SCAN at 500 eV (PAW, Γ point, dipole correction) then relaxed it for up to 12 steps, towards 0.12 eV/Å. Atoms tagged 0 stayed where the potentials put them, and those tagged 2 moved as one body. The undoped stacks' and crystalline oxides' values were calculated beforehand in the DFT code, with the same PAW files. A threshold shift is the vacuum step of a blank, which is the same stack with a layer of HfO₂, less this stack's. In trials with Tc alone, no chain of bonds joined the silica to the hafnia in 8 of 11 cells. The shift of such a cell is that of two separate faces with the oxide between them, and not of a bonded gate stack.", "check_against_measurements": "This method missed its check: for six elements, differences between mean shifts were 0.32 V off, where 0.25 was allowed and predicting no change gives 0.44. That supports a large change's direction, and not its size. The other quantities are unchecked. Measured with Sc alone, in other stacks: −0.05 V for a whole film of its oxide, with fixed charge taken out (Adachi et al., ECS Transactions 11(4), 157, 2007). No measured shift was compared for Tc.", "limits": "There is no silicon channel, gate metal or fixed charge, and the layer was put at the interface by hand. The potentials have no explicit long-range electrostatics. PET-MAD's energies favour large dipoles more than r²SCAN's do, so it probably exaggerates differences between layers. The slab's free faces can set its gap. The melt's height is fixed by an assumed volume for each oxide, which the added thickness mostly repeats.", "note": "This is one small glass. Its step scatters from glass to glass by 0.6 to 1.2 V, depending on the layer, so only the mean of many is a prediction. A state's shares are as the DFT code divides it among the atoms, and another division would give other shares.", "zero_of_the_shifts": "The blank only adds HfO₂ to HfO₂, which should shift nothing, yet its vacuum step lies 0.26 ± 0.05 V from that of the stack with no layer, for an unknown cause. So the zero of these shifts is unsure by about that much, and those from the blank were mostly more negative than the measured ones. This layer's mean shift is negative from the blank and positive from the stack with no layer, so the calculation doesn't show which way it moves a threshold.", "threshold_shift_of_all_cells_V": {"mean": -0.241, "standard_error": 0.084, "cells": 105, "mean_from_the_stack_with_no_layer": 0.039}, "r2SCAN": {"vacuum_step_hafnia_less_silica_eV": -0.768, "slab_gap_eV": 0.934, "highest_filled_state_shares": {"Si": 0.0, "O": 0.95, "Hf": 0.05, "Tc": 0.0, "Sc": 0.0}, "lowest_empty_state_shares": {"Si": 0.01, "O": 0.45, "Hf": 0.0, "Tc": 0.52, "Sc": 0.02}, "threshold_shift_V": -0.605, "largest_force_left_eV_per_angstrom": 0.357, "dopants": {"Sc": {"effective_coordination_number": 5.1, "oxygen_bond_angstrom": 2.086, "share_of_its_oxygens_on_Si": 0.09, "share_of_its_oxygens_on_Hf": 0.73}, "Tc": {"effective_coordination_number": 4.15, "oxygen_bond_angstrom": 1.755, "share_of_its_oxygens_on_Si": 0.33, "share_of_its_oxygens_on_Hf": 0.22}}, "Si_O_Si_bridges": 44, "oxygens_on_one_Si": 8, "O_O_bonds": 0}, "structure_from_the_learned_potentials": {"cell_angstrom": [10.5, 10.5, 30.0], "elements": "Si Si Si O Si O Si O O O O Si Si Si Si O O Si O Si Si O O Si O Si O O Si O O Si O Si O Si Si O Si Si Si O O O O O O O O Si O O O O Si O O O O O O O O O O O O O O O O O O Hf Hf O O O O O O O O O Hf O O O O O O O O Hf O O O Hf O Hf O O Hf O Hf Hf Hf O O O Hf O O Hf Hf O O Hf O O Hf Hf O O O Hf Hf O O Hf Hf O Hf O O O O Hf Hf O O Hf O O Tc Sc O O O Tc O O O O O O O Sc O O Tc O Sc O O O O O Sc O Tc O", "tags": "1011110001110111010111011010011010000100011100000101010010010000010101112111121121112221222121112212112211222222221122221121211112112121121212211111111111111111111111111111", "positions_angstrom": [[2.976, 5.322, 10.849], [4.583, 10.281, 5.968], [5.639, 6.514, 11.151], [0.086, 0.152, 11.637], [7.589, 0.234, 12.759], [8.185, 3.902, 9.964], [7.96, 3.932, 8.354], [3.571, 0.845, 5.21], [2.392, 4.998, 7.472], [7.269, 0.641, 14.308], [5.737, 6.747, 9.546], [8.276, 5.231, 10.896], [2.43, 1.911, 5.727], [4.367, 2.015, 13.147], [4.115, 2.519, 10.276], [3.187, 1.164, 9.926], [4.439, 0.126, 7.571], [1.702, 2.966, 14.274], [9.932, 1.533, 7.227], [0.32, 4.24, 12.073], [9.697, 1.414, 11.118], [4.264, 5.812, 11.709], [4.771, 2.489, 8.749], [10.051, 9.136, 12.02], [3.218, 3.824, 10.341], [3.667, 1.329, 8.373], [3.033, 6.364, 9.62], [2.744, 3.464, 5.299], [8.448, 7.494, 6.525], [5.782, 7.937, 11.891], [2.98, 2.855, 13.298], [3.612, 7.319, 6.255], [4.672, 8.554, 14.22], [7.721, 10.218, 5.787], [0.664, 5.128, 5.606], [2.115, 6.365, 8.304], [6.062, 6.389, 7.994], [0.082, 2.791, 11.328], [2.249, 4.91, 5.848], [8.604, 1.15, 8.08], [9.87, 1.815, 5.623], [2.094, 2.928, 15.826], [10.12, 8.357, 10.547], [8.619, 6.419, 9.859], [9.361, 3.34, 5.285], [0.924, 1.578, 5.158], [7.606, 2.42, 7.895], [9.434, 7.773, 7.803], [8.337, 8.736, 5.485], [9.849, 7.32, 9.316], [4.711, 6.505, 7.134], [4.926, 2.35, 11.656], [7.852, 10.403, 7.399], [8.349, 1.487, 12.053], [9.651, 4.77, 6.029], [9.295, 4.494, 7.602], [0.643, 6.423, 8.967], [6.132, 10.405, 5.442], [3.072, 6.178, 5.199], [9.426, 5.053, 12.008], [4.128, 8.732, 5.669], [7.008, 7.414, 7.219], [8.808, 6.131, 5.695], [6.715, 4.896, 7.983], [2.352, 7.602, 7.265], [8.49, 9.407, 12.516], [8.712, 0.802, 5.043], [3.362, 8.964, 11.818], [2.51, 1.845, 7.354], [9.152, 1.063, 9.609], [6.864, 5.548, 11.603], [0.702, 4.061, 13.656], [8.69, 1.683, 24.883], [3.336, 6.917, 20.788], [8.45, 10.414, 20.813], [7.035, 0.009, 19.253], [7.36, 5.794, 17.688], [8.659, 3.434, 22.929], [10.296, 8.164, 17.456], [5.853, 10.291, 16.247], [1.005, 8.669, 24.957], [1.899, 10.408, 19.086], [4.544, 5.237, 17.37], [9.75, 5.181, 21.337], [4.814, 5.171, 23.413], [8.693, 8.676, 24.893], [8.657, 10.422, 22.937], [6.122, 10.414, 12.104], [5.934, 3.425, 23.117], [3.444, 1.676, 24.895], [8.662, 6.933, 22.927], [4.57, 0.062, 19.281], [0.689, 6.928, 23.128], [3.214, 3.413, 20.808], [4.571, 1.712, 21.279], [4.532, 8.49, 17.613], [3.445, 8.666, 24.883], [7.403, 6.924, 24.509], [9.848, 1.584, 21.286], [10.069, 5.18, 23.414], [4.531, 3.335, 19.21], [7.252, 8.632, 21.049], [7.398, 3.429, 24.509], [3.41, 6.905, 22.935], [8.584, 6.931, 20.838], [3.123, 10.398, 20.817], [10.07, 8.674, 23.426], [3.404, 10.428, 22.938], [3.405, 3.416, 22.929], [3.443, 5.162, 24.889], [10.07, 1.677, 23.421], [1.003, 1.677, 24.951], [1.0, 5.177, 24.947], [7.401, 10.426, 24.517], [0.607, 8.716, 19.497], [2.069, 5.21, 20.657], [0.682, 3.427, 23.131], [2.154, 10.423, 24.526], [6.254, 8.672, 24.941], [0.683, 10.424, 23.143], [5.901, 8.754, 19.53], [5.876, 5.002, 19.091], [6.248, 5.176, 24.938], [9.849, 8.702, 21.228], [8.69, 5.184, 24.88], [0.679, 4.966, 19.179], [5.993, 1.706, 19.772], [4.572, 8.755, 21.178], [7.333, 1.66, 21.188], [2.153, 6.919, 24.52], [3.245, 6.875, 17.328], [9.978, 3.372, 19.385], [4.813, 1.676, 23.419], [7.056, 3.302, 19.192], [6.251, 1.682, 24.942], [1.998, 3.092, 19.041], [4.978, 6.858, 19.507], [4.821, 8.67, 23.416], [0.559, 1.608, 19.654], [5.929, 10.426, 23.132], [4.659, 1.882, 16.739], [2.154, 3.423, 24.518], [5.935, 6.921, 23.118], [4.525, 5.068, 21.245], [4.732, 9.274, 12.714], [0.306, 8.015, 15.272], [0.134, 1.696, 17.286], [9.874, 5.412, 17.403], [7.926, 7.848, 18.803], [0.816, 0.915, 15.944], [2.335, 0.145, 16.201], [0.72, 1.587, 14.247], [10.115, 6.769, 19.451], [7.284, 5.462, 20.502], [2.025, 1.632, 21.092], [4.044, 0.464, 13.427], [8.718, 7.249, 15.801], [3.254, 3.64, 17.45], [9.878, 10.415, 19.336], [10.298, 10.059, 15.638], [6.148, 1.423, 15.672], [2.086, 7.517, 15.862], [4.05, 10.335, 17.356], [2.025, 8.676, 21.067], [0.262, 8.415, 13.276], [1.978, 5.208, 17.629], [1.51, 5.207, 11.525], [5.435, 2.507, 14.279], [8.477, 3.548, 20.804], [7.354, 2.177, 16.528], [8.842, 6.818, 17.482], [2.282, 7.399, 19.004]]}, "structure_after_r2SCAN": {"cell_angstrom": [10.5, 10.5, 30.0], "elements": "Si Si Si O Si O Si O O O O Si Si Si Si O O Si O Si Si O O Si O Si O O Si O O Si O Si O Si Si O Si Si Si O O O O O O O O Si O O O O Si O O O O O O O O O O O O O O O O O O Hf Hf O O O O O O O O O Hf O O O O O O O O Hf O O O Hf O Hf O O Hf O Hf Hf Hf O O O Hf O O Hf Hf O O Hf O O Hf Hf O O O Hf Hf O O Hf Hf O Hf O O O O Hf Hf O O Hf O O Tc Sc O O O Tc O O O O O O O Sc O O Tc O Sc O O O O O Sc O Tc O", "tags": "1011110001110111010111011010011010000100011100000101010010010000010101112111121121112221222121112212112211222222221122221121211112112121121212211111111111111111111111111111", "positions_angstrom": [[3.009, 5.373, 10.86], [4.583, 10.281, 5.968], [5.709, 6.47, 11.142], [0.237, 0.174, 11.49], [7.709, 0.18, 12.56], [8.223, 3.897, 9.952], [7.96, 3.932, 8.354], [3.571, 0.845, 5.21], [2.392, 4.998, 7.472], [7.345, 0.552, 14.11], [5.749, 6.725, 9.546], [8.324, 5.206, 10.902], [2.43, 1.911, 5.727], [4.444, 1.953, 13.012], [4.124, 2.552, 10.253], [3.171, 1.211, 9.929], [4.439, 0.126, 7.571], [1.722, 2.715, 14.069], [9.932, 1.533, 7.227], [0.38, 4.209, 12.026], [9.81, 1.42, 11.029], [4.298, 5.876, 11.714], [4.771, 2.489, 8.749], [10.226, 9.153, 11.866], [3.28, 3.886, 10.341], [3.667, 1.329, 8.373], [3.026, 6.406, 9.624], [2.744, 3.464, 5.299], [8.448, 7.494, 6.525], [5.986, 7.906, 11.836], [2.988, 2.677, 13.065], [3.612, 7.319, 6.255], [4.312, 8.393, 13.75], [7.721, 10.218, 5.787], [0.664, 5.128, 5.606], [2.115, 6.365, 8.304], [6.062, 6.389, 7.994], [0.176, 2.81, 11.19], [2.249, 4.91, 5.848], [8.604, 1.15, 8.08], [9.87, 1.815, 5.623], [2.183, 2.494, 15.557], [10.244, 8.393, 10.406], [8.659, 6.436, 9.914], [9.361, 3.34, 5.285], [0.924, 1.578, 5.158], [7.606, 2.42, 7.895], [9.434, 7.773, 7.803], [8.337, 8.736, 5.485], [9.88, 7.294, 9.283], [4.711, 6.505, 7.134], [5.041, 2.364, 11.562], [7.852, 10.403, 7.399], [8.487, 1.484, 11.994], [9.651, 4.77, 6.029], [9.295, 4.494, 7.602], [0.633, 6.349, 8.933], [6.132, 10.405, 5.442], [3.072, 6.178, 5.199], [9.477, 5.006, 12.007], [4.128, 8.732, 5.669], [7.008, 7.414, 7.219], [8.808, 6.131, 5.695], [6.715, 4.896, 7.983], [2.352, 7.602, 7.265], [8.657, 9.387, 12.362], [8.712, 0.802, 5.043], [3.617, 9.053, 11.21], [2.51, 1.845, 7.354], [9.171, 1.029, 9.581], [6.896, 5.474, 11.598], [0.747, 3.897, 13.585], [8.982, 1.288, 24.341], [3.557, 6.568, 20.251], [8.712, 10.02, 20.288], [7.31, -0.401, 18.728], [7.56, 5.371, 17.102], [8.951, 3.039, 22.387], [10.766, 7.94, 16.937], [5.868, 9.824, 15.754], [1.297, 8.274, 24.415], [2.222, 10.017, 18.458], [4.781, 4.795, 16.913], [10.069, 4.83, 20.739], [5.106, 4.776, 22.871], [8.985, 8.28, 24.351], [8.949, 10.028, 22.395], [6.262, 10.365, 11.872], [6.226, 3.03, 22.575], [3.736, 1.281, 24.353], [8.954, 6.538, 22.385], [4.825, -0.35, 18.766], [0.981, 6.533, 22.586], [3.453, 2.991, 20.301], [4.846, 1.302, 20.75], [4.559, 8.148, 17.094], [3.737, 8.272, 24.341], [7.695, 6.53, 23.967], [10.11, 1.195, 20.766], [10.361, 4.784, 22.872], [4.738, 2.865, 18.685], [7.49, 8.253, 20.524], [7.69, 3.034, 23.967], [3.702, 6.51, 22.393], [8.805, 6.58, 20.31], [3.412, 10.005, 20.323], [10.362, 8.279, 22.884], [3.696, 10.033, 22.396], [3.697, 3.021, 22.387], [3.735, 4.767, 24.347], [10.362, 1.282, 22.879], [1.295, 1.282, 24.409], [1.292, 4.782, 24.405], [7.693, 10.032, 23.975], [0.845, 8.316, 18.896], [2.357, 4.817, 20.179], [0.974, 3.032, 22.589], [2.446, 10.028, 23.984], [6.546, 8.277, 24.399], [0.975, 10.029, 22.601], [6.139, 8.391, 19.0], [6.003, 4.59, 18.714], [6.54, 4.781, 24.396], [10.111, 8.285, 20.662], [8.982, 4.788, 24.338], [0.884, 4.583, 18.745], [6.258, 1.295, 19.229], [4.844, 8.366, 20.662], [7.602, 1.257, 20.642], [2.445, 6.524, 23.978], [3.486, 6.404, 16.831], [10.18, 2.974, 18.872], [5.105, 1.281, 22.877], [7.259, 2.969, 18.771], [6.543, 1.287, 24.4], [2.184, 2.726, 18.601], [5.19, 6.516, 18.948], [5.113, 8.276, 22.874], [0.781, 1.241, 19.148], [6.221, 10.031, 22.59], [4.508, 1.322, 16.365], [2.446, 3.028, 23.976], [6.227, 6.526, 22.576], [4.852, 4.627, 20.628], [4.79, 9.234, 12.382], [0.688, 7.696, 14.986], [0.233, 1.26, 16.87], [10.136, 5.01, 16.894], [8.135, 7.465, 18.256], [0.628, 0.426, 15.454], [2.036, -0.568, 15.616], [0.69, 1.371, 13.911], [10.246, 6.406, 18.804], [7.534, 5.112, 19.991], [2.282, 1.198, 20.561], [4.167, 0.363, 13.201], [9.038, 6.94, 15.391], [3.434, 3.234, 17.019], [10.159, 10.038, 18.824], [9.882, 9.84, 15.204], [6.09, 0.981, 15.452], [2.404, 6.905, 15.286], [3.782, 9.898, 17.043], [2.298, 8.316, 20.517], [0.509, 8.431, 13.056], [2.201, 4.806, 17.198], [1.555, 5.231, 11.555], [5.46, 2.339, 14.214], [8.697, 3.18, 20.29], [7.174, 1.614, 16.559], [9.011, 6.339, 17.012], [2.479, 6.96, 18.514]]}, "run_times": ["melt and quench of 2 cells with the learned potential PET-MAD, 64 runs (172 atoms): 2,296 to 7,483 s each on 4 vCPUs (AMD EPYC, Intel Xeon).", "r²SCAN relaxation, 128 runs (172 atoms): 174 to 1,281 s each on 16 vCPUs (AMD EPYC, Intel Xeon).", "HSE06 single point, 4 runs (172 atoms): 741 to 2,002 s each on 16 vCPUs (AMD EPYC, Intel Xeon)."]}